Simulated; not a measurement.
{"material": "amorphous TaYO₄ on GaSb", "family": "amorphous insulators on silicon, germanium and other cubic channels", "design": {"channel": "GaSb", "host": "Y", "guest": "Ta", "share": 0.5, "nitrogen": 0}, "what": "one periodic stack of amorphous TaYO₄ and GaSb(001), with two interfaces", "formula": "Ga48Ta25Y25O112Sb40", "method": "A stack is periodic, with two abrupt interfaces on GaSb(001), and has no native oxide, interlayer, hydrogen or fixed charge. Both of the channel's faces end in Ga. The insulator has just enough extra anions to take the electrons of the faces' cut bonds. The insulator was melted and quenched between the faces by the learned potential PET-MAD, with every mass set to 25 u, under restraints that keep the channel whole, its back bonds free of anions, the anions apart and the film unpolarised. Then r²SCAN relaxed it for up to about eight steps at one k-point, with the channel's inner planes held, and lined up the two sides by the potentials at their atoms. The insulator's edges are medians over 6 cells of the glass alone, which PET-MAD quenched and r²SCAN relaxed. They are from PBE0 with 1/ε∞ of exact exchange, in one snapshot of PET-MAD's zero-point and 300 K vibrations. The channel's edges are HSE06's at r²SCAN's lattice, with the valence edge raised as spin–orbit coupling raises r²SCAN's. The code is our DFT code, but for the channel's lattice and spin–orbit shift and the glass's ε∞, which are VASP's.", "check_against_measurements": {"summary": "This method failed its check, against internal photoemission from one group on 12 channels and photoemission from seven groups on silicon. Between channels, a change in the insulator's conduction edge over the channel's valence edge was 0.68 eV off (root mean square), where 0.5 was allowed and predicting no change gives 0.70. A change of insulator was 0.69 eV off for electrons, against 0.64, and 0.87 for holes, against 0.92. Without silica, both were about twice as far off as predicting no change. Against internal photoemission, the conduction edges of insulators other than silica lay 0.5 eV too low on silicon, on average, and 0.5 eV too high on germanium. Barriers for holes were 0.7 eV too high on average, and Al₂O₃'s and HfO₂'s on silicon 0.9 to 2.3 eV too high. Nine of the alloy channels weren't compared, SiGe among them. The channel's gap, which the barrier for electrons subtracts, is unchecked, as are the density, the permittivity and the bonds.", "properties": {}}, "caveats": ["The potential feels no long-range field, and it sets where the ions near the interface end up, and so the interface's dipole. Melting eight pairs again in r²SCAN moved their mean barriers by up to 0.7 eV, and the standard errors leave that out.", "A stack has a gap if r²SCAN gives it over 0.3 eV at its one k-point. The others are averaged in, and the mean is unsound if they are the majority.", "By our own rule, a cell is partly crystallised if its cations' strongest Bragg peak is over half a perfect crystal's. Glassy ones have 0.15 to 0.4 of it, and some lie between.", "The hybrid's gaps of these glasses can miss those of real films by about 2 eV either way. Silica's is 9.9 eV against a measured 8.9 (Afanas'ev and Stesmans, 2000)."], "this_stack": {"electron_barrier_ev": 1.515, "hole_barrier_ev": 3.903, "r2scan_gap_at_one_k_point_ev": 1.112}, "mean_of_all_stacks": {"electron_barrier_ev": 1.841, "hole_barrier_ev": 3.574, "percent_with_a_gap": 100.0}, "partly_crystallised": false, "strongest_bragg_peak_of_the_cations": 0.25, "mean_atom_of_the_channel_faces": {"bonds_to_insulator_anions": 2.125, "bonds_to_insulator_cations": 0.0, "bonds_along_the_face": 0.0, "share_with_under_four_bonds": 0.0}, "largest_force_left_ev_angstrom": 0.107, "quench_ps": 13.8, "structure_from_learned_potential": {"lattice_angstrom": [[12.272, 0.0, 0.0], [0.0, 12.272, 0.0], [0.0, 0.0, 33.46]], "sites_fractional": [["Ga", 0.9809, 0.9914, 0.4582], ["Ga", 0.2595, 0.3012, 0.4493], ["Ga", 0.0063, 0.5679, 0.4718], ["Ga", 0.2357, 0.7306, 0.4435], ["Ga", 0.5265, 0.0342, 0.4589], ["Ga", 0.7301, 0.2195, 0.4563], ["Ga", 0.4872, 0.4945, 0.4553], ["Ga", 0.7883, 0.7928, 0.4687], ["Sb", 0.1049, 0.4015, 0.4122], ["Sb", 0.375, 0.1365, 0.4152], ["Sb", 0.1205, 0.8845, 0.4104], ["Sb", 0.386, 0.6267, 0.4058], ["Sb", 0.6305, 0.3762, 0.4148], ["Sb", 0.8765, 0.1261, 0.4102], ["Sb", 0.6339, 0.8821, 0.4178], ["Sb", 0.8731, 0.643, 0.4168], ["Ga", 0.007, 0.2571, 0.3671], ["Ga", 0.2541, 0.0063, 0.3677], ["Ga", 0.0002, 0.7529, 0.3666], ["Ga", 0.2486, 0.4976, 0.366], ["Ga", 0.5017, 0.2537, 0.3673], ["Ga", 0.7497, 0.9995, 0.3668], ["Ga", 0.5113, 0.7608, 0.367], ["Ga", 0.7551, 0.5055, 0.3691], ["Sb", 0.125, 0.125, 0.3209], ["Sb", 0.375, 0.375, 0.3209], ["Sb", 0.125, 0.625, 0.3209], ["Sb", 0.375, 0.875, 0.3209], ["Sb", 0.625, 0.125, 0.3209], ["Sb", 0.875, 0.375, 0.3209], ["Sb", 0.625, 0.625, 0.3209], ["Sb", 0.875, 0.875, 0.3209], ["Ga", 0.0, 0.0, 0.2751], ["Ga", 0.25, 0.25, 0.2751], ["Ga", 0.0, 0.5, 0.2751], ["Ga", 0.25, 0.75, 0.2751], ["Ga", 0.5, 0.0, 0.2751], ["Ga", 0.75, 0.25, 0.2751], ["Ga", 0.5, 0.5, 0.2751], ["Ga", 0.75, 0.75, 0.2751], ["Sb", 0.125, 0.375, 0.2292], ["Sb", 0.375, 0.125, 0.2292], ["Sb", 0.125, 0.875, 0.2292], ["Sb", 0.375, 0.625, 0.2292], ["Sb", 0.625, 0.375, 0.2292], ["Sb", 0.875, 0.125, 0.2292], ["Sb", 0.625, 0.875, 0.2292], ["Sb", 0.875, 0.625, 0.2292], ["Ga", 0.0, 0.25, 0.1834], ["Ga", 0.25, 0.0, 0.1834], ["Ga", 0.0, 0.75, 0.1834], ["Ga", 0.25, 0.5, 0.1834], ["Ga", 0.5, 0.25, 0.1834], ["Ga", 0.75, 0.0, 0.1834], ["Ga", 0.5, 0.75, 0.1834], ["Ga", 0.75, 0.5, 0.1834], ["Sb", 0.125, 0.125, 0.1375], ["Sb", 0.375, 0.375, 0.1375], ["Sb", 0.125, 0.625, 0.1375], ["Sb", 0.375, 0.875, 0.1375], ["Sb", 0.625, 0.125, 0.1375], ["Sb", 0.875, 0.375, 0.1375], ["Sb", 0.625, 0.625, 0.1375], ["Sb", 0.875, 0.875, 0.1375], ["Ga", 0.002, 0.0055, 0.0883], ["Ga", 0.248, 0.2461, 0.0896], ["Ga", 0.0017, 0.4981, 0.093], ["Ga", 0.2424, 0.7569, 0.0906], ["Ga", 0.4952, 0.0068, 0.0917], ["Ga", 0.7464, 0.2509, 0.086], ["Ga", 0.5032, 0.4978, 0.0896], ["Ga", 0.7549, 0.7437, 0.0944], ["Sb", 0.1184, 0.374, 0.0441], ["Sb", 0.3733, 0.1279, 0.0394], ["Sb", 0.1372, 0.8926, 0.0429], ["Sb", 0.372, 0.6276, 0.0478], ["Sb", 0.6283, 0.3861, 0.037], ["Sb", 0.8846, 0.1371, 0.0376], ["Sb", 0.6409, 0.8864, 0.0555], ["Sb", 0.884, 0.6251, 0.0485], ["Ga", 0.9892, 0.2873, 0.9864], ["Ga", 0.3149, 0.9666, 0.9848], ["Ga", 0.977, 0.7875, 0.0082], ["Ga", 0.2486, 0.4968, 0.002], ["Ga", 0.4519, 0.3034, 0.9948], ["Ga", 0.7848, 0.972, 0.0032], ["Ga", 0.5421, 0.7326, 0.0179], ["Ga", 0.8015, 0.4942, 0.9937], ["O", 0.0509, 0.6314, 0.6757], ["O", 0.0549, 0.4575, 0.6292], ["O", 0.6671, 0.9704, 0.644], ["O", 0.0672, 0.0842, 0.5855], ["Ta", 0.9281, 0.158, 0.8328], ["Ta", 0.4293, 0.8695, 0.8362], ["O", 0.0192, 0.7087, 0.9634], ["O", 0.4558, 0.894, 0.781], ["Ta", 0.5803, 0.9181, 0.9352], ["O", 0.5689, 0.7897, 0.8359], ["O", 0.946, 0.4268, 0.491], ["O", 0.0775, 0.2659, 0.9409], ["O", 0.654, 0.7779, 0.9224], ["O", 0.3559, 0.9987, 0.8522], ["O", 0.2968, 0.0245, 0.6414], ["O", 0.4426, 0.2266, 0.6303], ["O", 0.8912, 0.9384, 0.673], ["O", 0.204, 0.419, 0.7379], ["O", 0.0709, 0.081, 0.8763], ["O", 0.233, 0.311, 0.5061], ["O", 0.6296, 0.6343, 0.9905], ["O", 0.695, 0.262, 0.581], ["Y", 0.1587, 0.7131, 0.5316], ["Ta", 0.196, 0.7635, 0.7943], ["Y", 0.4711, 0.4773, 0.7617], ["O", 0.3498, 0.4064, 0.9731], ["Y", 0.5233, 0.7812, 0.7322], ["O", 0.0434, 0.1176, 0.6808], ["Ta", 0.9196, 0.4822, 0.6604], ["O", 0.8699, 0.6184, 0.6287], ["O", 0.4516, 0.0001, 0.9556], ["Ta", 0.8724, 0.3654, 0.5325], ["O", 0.3221, 0.7665, 0.831], ["O", 0.8816, 0.3815, 0.9662], ["O", 0.4702, 0.6133, 0.9317], ["O", 0.7886, 0.5671, 0.9421], ["Y", 0.0911, 0.5631, 0.7397], ["O", 0.4954, 0.2191, 0.8612], ["O", 0.1846, 0.2413, 0.6445], ["O", 0.69, 0.9921, 0.9597], ["O", 0.2884, 0.1178, 0.5612], ["O", 0.6346, 0.123, 0.483], ["O", 0.6915, 0.6925, 0.5965], ["Y", 0.1984, 0.4002, 0.8054], ["O", 0.3401, 0.1467, 0.7901], ["Y", 0.983, 0.0164, 0.7326], ["O", 0.1191, 0.6612, 0.594], ["O", 0.4413, 0.8381, 0.8969], ["O", 0.7729, 0.2619, 0.5086], ["O", 0.5489, 0.301, 0.7647], ["O", 0.8052, 0.4834, 0.5563], ["O", 0.6938, 0.2886, 0.8812], ["O", 0.8535, 0.8491, 0.9915], ["Y", 0.9423, 0.9726, 0.5513], ["O", 0.0808, 0.8691, 0.5517], ["O", 0.4984, 0.8065, 0.9711], ["Ta", 0.6442, 0.6252, 0.9347], ["O", 0.4441, 0.4279, 0.6994], ["O", 0.2224, 0.9232, 0.7885], ["O", 0.1837, 0.5581, 0.9552], ["Ta", 0.3425, 0.429, 0.5232], ["O", 0.2641, 0.5471, 0.5352], ["O", 0.7581, 0.492, 0.6741], ["O", 0.7393, 0.7226, 0.5153], ["O", 0.3596, 0.3489, 0.5711], ["O", 0.6803, 0.7595, 0.7636], ["O", 0.116, 0.2488, 0.8247], ["Y", 0.1259, 0.1857, 0.5352], ["Ta", 0.83, 0.7378, 0.75], ["O", 0.3781, 0.3682, 0.8036], ["O", 0.184, 0.9782, 0.7122], ["Ta", 0.5549, 0.3407, 0.9026], ["O", 0.281, 0.4885, 0.6433], ["O", 0.0335, 0.6235, 0.8818], ["O", 0.5752, 0.1157, 0.8003], ["O", 0.8688, 0.3469, 0.639], ["Ta", 0.1554, 0.5798, 0.6369], ["Ta", 0.1141, 0.6821, 0.9235], ["O", 0.4413, 0.6332, 0.7301], ["O", 0.0144, 0.0771, 0.7937], ["O", 0.9335, 0.6286, 0.764], ["Y", 0.4328, 0.5797, 0.6681], ["O", 0.5918, 0.5186, 0.6309], ["Y", 0.1939, 0.0775, 0.8249], ["Ta", 0.7895, 0.0517, 0.665], ["Y", 0.5171, 0.0804, 0.6555], ["O", 0.2831, 0.7986, 0.4896], ["O", 0.1151, 0.8367, 0.9067], ["O", 0.4881, 0.4996, 0.5134], ["O", 0.5987, 0.5687, 0.7936], ["O", 0.1851, 0.407, 0.8775], ["O", 0.4561, 0.9712, 0.5016], ["O", 0.868, 0.5058, 0.8517], ["O", 0.5862, 0.7047, 0.6735], ["Ta", 0.4117, 0.2003, 0.5757], ["O", 0.3098, 0.8295, 0.564], ["O", 0.8097, 0.7142, 0.6939], ["O", 0.9714, 0.4497, 0.7092], ["Y", 0.0038, 0.2257, 0.6266], ["Ta", 0.3847, 0.7463, 0.935], ["O", 0.6657, 0.1845, 0.6721], ["O", 0.8867, 0.8986, 0.4871], ["O", 0.4535, 0.428, 0.8791], ["Y", 0.3961, 0.1037, 0.9056], ["Y", 0.8623, 0.6621, 0.5616], ["O", 0.1553, 0.761, 0.7346], ["O", 0.9089, 0.8618, 0.7506], ["O", 0.8644, 0.8369, 0.5902], ["Ta", 0.647, 0.1556, 0.5456], ["O", 0.0299, 0.0751, 0.5007], ["O", 0.0636, 0.7424, 0.8174], ["Y", 0.8215, 0.4085, 0.9024], ["O", 0.2734, 0.6721, 0.9035], ["Ta", 0.6626, 0.6721, 0.8254], ["O", 0.5718, 0.0052, 0.8876], ["Ta", 0.6972, 0.6244, 0.6484], ["Y", 0.6855, 0.3423, 0.6392], ["Y", 0.9486, 0.7847, 0.6486], ["O", 0.6597, 0.6013, 0.874], ["O", 0.5404, 0.0856, 0.5822], ["O", 0.2297, 0.6161, 0.7837], ["O", 0.9847, 0.29, 0.5599], ["O", 0.8045, 0.1948, 0.8034], ["Y", 0.678, 0.1223, 0.8541], ["O", 0.8457, 0.0648, 0.8626], ["Y", 0.3571, 0.0111, 0.745], ["Ta", 0.4142, 0.8356, 0.5214], ["O", 0.1434, 0.633, 0.4678], ["Ta", 0.9588, 0.605, 0.8284], ["O", 0.0515, 0.5038, 0.8042], ["O", 0.2835, 0.8193, 0.9679], ["O", 0.8153, 0.0932, 0.72], ["Ta", 0.2013, 0.1073, 0.6736], ["O", 0.0067, 0.0067, 0.9587], ["O", 0.2411, 0.0319, 0.9407], ["O", 0.1246, 0.859, 0.6472], ["Ta", 0.1027, 0.9867, 0.9211], ["O", 0.8569, 0.1204, 0.6238], ["O", 0.2521, 0.1915, 0.882], ["O", 0.5336, 0.8111, 0.5613], ["O", 0.9894, 0.6395, 0.5205], ["O", 0.7401, 0.0305, 0.5515], ["Ta", 0.2239, 0.8246, 0.6898], ["O", 0.3706, 0.8628, 0.7016], ["O", 0.5209, 0.058, 0.7187], ["O", 0.2982, 0.1709, 0.7091], ["Ta", 0.1186, 0.2701, 0.8866], ["Y", 0.2003, 0.9496, 0.5899], ["O", 0.9533, 0.2786, 0.8721], ["O", 0.267, 0.6896, 0.6631], ["Y", 0.6572, 0.1606, 0.745], ["O", 0.4869, 0.7218, 0.4947], ["O", 0.8176, 0.6986, 0.8167], ["Y", 0.5883, 0.649, 0.5386], ["Y", 0.6813, 0.8847, 0.5856], ["O", 0.4858, 0.2498, 0.9411], ["O", 0.5066, 0.2321, 0.532], ["Y", 0.3198, 0.4916, 0.9142], ["Ta", 0.4597, 0.232, 0.8051], ["O", 0.629, 0.4473, 0.931], ["Y", 0.2902, 0.3484, 0.6868], ["O", 0.3662, 0.4047, 0.4636]]}, "structure_after_r2scan": {"lattice_angstrom": [[12.272, 0.0, 0.0], [0.0, 12.272, 0.0], [0.0, 0.0, 33.46]], "sites_fractional": [["Ga", 0.9784, 0.9825, 0.458], ["Ga", 0.2583, 0.2929, 0.451], ["Ga", 0.0092, 0.5527, 0.4705], ["Ga", 0.2337, 0.7249, 0.4443], ["Ga", 0.521, 0.0263, 0.4607], ["Ga", 0.726, 0.2106, 0.4579], ["Ga", 0.4828, 0.4857, 0.4559], ["Ga", 0.7847, 0.7862, 0.4687], ["Sb", 0.1069, 0.3961, 0.4132], ["Sb", 0.3737, 0.1323, 0.4165], ["Sb", 0.12, 0.8789, 0.4108], ["Sb", 0.3857, 0.6229, 0.4071], ["Sb", 0.6306, 0.3713, 0.4167], ["Sb", 0.8746, 0.122, 0.4117], ["Sb", 0.6319, 0.8791, 0.419], ["Sb", 0.8734, 0.639, 0.4179], ["Ga", 0.0039, 0.2548, 0.3673], ["Ga", 0.2521, 0.0039, 0.3677], ["Ga", 0.9975, 0.75, 0.3665], ["Ga", 0.2484, 0.4968, 0.3661], ["Ga", 0.5, 0.2519, 0.3678], ["Ga", 0.7476, 0.9971, 0.367], ["Ga", 0.5099, 0.7584, 0.3672], ["Ga", 0.7543, 0.5044, 0.3696], ["Sb", 0.125, 0.125, 0.3209], ["Sb", 0.375, 0.375, 0.3209], ["Sb", 0.125, 0.625, 0.3209], ["Sb", 0.375, 0.875, 0.3209], ["Sb", 0.625, 0.125, 0.3209], ["Sb", 0.875, 0.375, 0.3209], ["Sb", 0.625, 0.625, 0.3209], ["Sb", 0.875, 0.875, 0.3209], ["Ga", 0.0, 0.0, 0.2751], ["Ga", 0.25, 0.25, 0.2751], ["Ga", 0.0, 0.5, 0.2751], ["Ga", 0.25, 0.75, 0.2751], ["Ga", 0.5, 0.0, 0.2751], ["Ga", 0.75, 0.25, 0.2751], ["Ga", 0.5, 0.5, 0.2751], ["Ga", 0.75, 0.75, 0.2751], ["Sb", 0.125, 0.375, 0.2292], ["Sb", 0.375, 0.125, 0.2292], ["Sb", 0.125, 0.875, 0.2292], ["Sb", 0.375, 0.625, 0.2292], ["Sb", 0.625, 0.375, 0.2292], ["Sb", 0.875, 0.125, 0.2292], ["Sb", 0.625, 0.875, 0.2292], ["Sb", 0.875, 0.625, 0.2292], ["Ga", 0.0, 0.25, 0.1834], ["Ga", 0.25, 0.0, 0.1834], ["Ga", 0.0, 0.75, 0.1834], ["Ga", 0.25, 0.5, 0.1834], ["Ga", 0.5, 0.25, 0.1834], ["Ga", 0.75, 0.0, 0.1834], ["Ga", 0.5, 0.75, 0.1834], ["Ga", 0.75, 0.5, 0.1834], ["Sb", 0.125, 0.125, 0.1375], ["Sb", 0.375, 0.375, 0.1375], ["Sb", 0.125, 0.625, 0.1375], ["Sb", 0.375, 0.875, 0.1375], ["Sb", 0.625, 0.125, 0.1375], ["Sb", 0.875, 0.375, 0.1375], ["Sb", 0.625, 0.625, 0.1375], ["Sb", 0.875, 0.875, 0.1375], ["Ga", 0.0042, 0.0047, 0.0883], ["Ga", 0.2493, 0.2432, 0.0893], ["Ga", 0.0021, 0.4967, 0.0929], ["Ga", 0.2448, 0.754, 0.0914], ["Ga", 0.493, 0.009, 0.0918], ["Ga", 0.7467, 0.2484, 0.0864], ["Ga", 0.5051, 0.4943, 0.0901], ["Ga", 0.7564, 0.7412, 0.0943], ["Sb", 0.1144, 0.3674, 0.0446], ["Sb", 0.3683, 0.1213, 0.0383], ["Sb", 0.1362, 0.8836, 0.0423], ["Sb", 0.368, 0.6193, 0.0483], ["Sb", 0.6257, 0.3787, 0.0365], ["Sb", 0.8792, 0.1275, 0.0378], ["Sb", 0.6317, 0.8783, 0.0563], ["Sb", 0.8827, 0.6198, 0.0475], ["Ga", 0.9843, 0.2748, 0.9884], ["Ga", 0.3008, 0.9471, 0.9852], ["Ga", 0.9725, 0.7832, 0.007], ["Ga", 0.245, 0.4889, 0.0028], ["Ga", 0.4461, 0.2945, 0.9956], ["Ga", 0.7737, 0.9612, 0.005], ["Ga", 0.535, 0.7233, 0.0183], ["Ga", 0.7973, 0.4808, 0.9952], ["O", 0.053, 0.6128, 0.6768], ["O", 0.0602, 0.4433, 0.6306], ["O", 0.665, 0.9546, 0.6452], ["O", 0.062, 0.0713, 0.5858], ["Ta", 0.9213, 0.1393, 0.8331], ["Ta", 0.4343, 0.8606, 0.8368], ["O", 0.0191, 0.707, 0.9622], ["O", 0.4571, 0.881, 0.7814], ["Ta", 0.5689, 0.905, 0.9366], ["O", 0.5795, 0.7917, 0.839], ["O", 0.9393, 0.4117, 0.4908], ["O", 0.0721, 0.2483, 0.9427], ["O", 0.6427, 0.7659, 0.9253], ["O", 0.3525, 0.9854, 0.852], ["O", 0.2831, 0.0015, 0.643], ["O", 0.4289, 0.212, 0.6345], ["O", 0.8897, 0.9233, 0.6738], ["O", 0.2044, 0.3968, 0.7387], ["O", 0.0601, 0.0646, 0.8777], ["O", 0.2317, 0.3007, 0.5084], ["O", 0.6244, 0.6257, 0.9914], ["O", 0.6913, 0.2498, 0.5839], ["Y", 0.1555, 0.6974, 0.5323], ["Ta", 0.2102, 0.7462, 0.7927], ["Y", 0.4216, 0.516, 0.7675], ["O", 0.3435, 0.3964, 0.9738], ["Y", 0.5373, 0.7992, 0.7273], ["O", 0.0426, 0.1071, 0.6831], ["Ta", 0.9257, 0.472, 0.6627], ["O", 0.8714, 0.6051, 0.6291], ["O", 0.438, 0.9858, 0.9564], ["Ta", 0.8708, 0.3519, 0.5331], ["O", 0.3342, 0.7493, 0.8304], ["O", 0.8777, 0.3683, 0.9671], ["O", 0.4662, 0.5985, 0.9336], ["O", 0.7834, 0.5533, 0.9443], ["Y", 0.0971, 0.5441, 0.7407], ["O", 0.4918, 0.2108, 0.861], ["O", 0.1842, 0.2281, 0.6462], ["O", 0.6765, 0.9802, 0.9618], ["O", 0.2843, 0.1067, 0.5636], ["O", 0.6318, 0.1127, 0.485], ["O", 0.69, 0.6707, 0.5958], ["Y", 0.1912, 0.3621, 0.8045], ["O", 0.3275, 0.1389, 0.791], ["Y", 0.9815, 0.9981, 0.7327], ["O", 0.1122, 0.6506, 0.5955], ["O", 0.4347, 0.8239, 0.8971], ["O", 0.7667, 0.2479, 0.5118], ["O", 0.5357, 0.2696, 0.7611], ["O", 0.8077, 0.4693, 0.5583], ["O", 0.6891, 0.2747, 0.8829], ["O", 0.843, 0.838, 0.9937], ["Y", 0.9374, 0.9589, 0.5502], ["O", 0.0728, 0.8516, 0.5535], ["O", 0.4836, 0.796, 0.9725], ["Ta", 0.6381, 0.6111, 0.9359], ["O", 0.4299, 0.442, 0.7081], ["O", 0.2256, 0.9048, 0.7897], ["O", 0.1788, 0.5484, 0.9558], ["Ta", 0.3405, 0.419, 0.5253], ["O", 0.2623, 0.5357, 0.54], ["O", 0.7659, 0.4801, 0.676], ["O", 0.7388, 0.7158, 0.5163], ["O", 0.3636, 0.3383, 0.5728], ["O", 0.6825, 0.7462, 0.7646], ["O", 0.0975, 0.2232, 0.8253], ["Y", 0.1227, 0.1738, 0.5353], ["Ta", 0.833, 0.7188, 0.7516], ["O", 0.372, 0.3588, 0.8055], ["O", 0.1798, 0.9674, 0.7151], ["Ta", 0.5482, 0.3278, 0.9028], ["O", 0.2854, 0.4797, 0.6455], ["O", 0.0283, 0.6116, 0.8819], ["O", 0.5654, 0.0968, 0.8024], ["O", 0.8755, 0.3355, 0.6411], ["Ta", 0.1576, 0.5671, 0.637], ["Ta", 0.113, 0.6716, 0.9229], ["O", 0.4433, 0.6566, 0.7285], ["O", 0.0058, 0.0534, 0.7948], ["O", 0.939, 0.6096, 0.7651], ["Y", 0.4358, 0.5797, 0.6699], ["O", 0.5933, 0.5013, 0.6367], ["Y", 0.1865, 0.0575, 0.8262], ["Ta", 0.7866, 0.0363, 0.6666], ["Y", 0.5181, 0.0684, 0.6567], ["O", 0.2781, 0.7918, 0.4916], ["O", 0.1145, 0.8226, 0.9023], ["O", 0.4849, 0.4902, 0.5151], ["O", 0.571, 0.5706, 0.7991], ["O", 0.1751, 0.3834, 0.878], ["O", 0.4531, 0.9625, 0.5044], ["O", 0.8745, 0.4824, 0.8508], ["O", 0.5956, 0.6994, 0.6723], ["Ta", 0.4078, 0.1872, 0.5785], ["O", 0.3073, 0.8172, 0.5661], ["O", 0.814, 0.6972, 0.6954], ["O", 0.9737, 0.4352, 0.7116], ["Y", 0.0047, 0.2126, 0.6268], ["Ta", 0.3782, 0.7289, 0.9342], ["O", 0.6624, 0.1689, 0.6748], ["O", 0.8842, 0.8906, 0.4879], ["O", 0.4476, 0.4184, 0.8805], ["Y", 0.389, 0.0911, 0.9058], ["Y", 0.8624, 0.6478, 0.561], ["O", 0.1652, 0.7468, 0.7341], ["O", 0.9106, 0.843, 0.7527], ["O", 0.8598, 0.8231, 0.5913], ["Ta", 0.6446, 0.1465, 0.5467], ["O", 0.0282, 0.0616, 0.502], ["O", 0.0807, 0.7155, 0.8156], ["Y", 0.8149, 0.396, 0.9039], ["O", 0.2703, 0.6523, 0.9014], ["Ta", 0.6587, 0.6664, 0.8258], ["O", 0.5607, 0.994, 0.889], ["Ta", 0.7011, 0.6095, 0.6486], ["Y", 0.6953, 0.3285, 0.6418], ["Y", 0.9488, 0.7711, 0.6476], ["O", 0.6649, 0.5971, 0.875], ["O", 0.5345, 0.0782, 0.5862], ["O", 0.2563, 0.5981, 0.78], ["O", 0.9836, 0.2775, 0.5608], ["O", 0.7974, 0.1778, 0.8038], ["Y", 0.6703, 0.1089, 0.8552], ["O", 0.8372, 0.0482, 0.8632], ["Y", 0.3567, 0.9995, 0.7469], ["Ta", 0.4098, 0.8255, 0.5225], ["O", 0.1444, 0.625, 0.4693], ["Ta", 0.9618, 0.5847, 0.8282], ["O", 0.0637, 0.4873, 0.805], ["O", 0.269, 0.7967, 0.9652], ["O", 0.8123, 0.0726, 0.7218], ["Ta", 0.1993, 0.0951, 0.6751], ["O", 0.0044, 0.9763, 0.9607], ["O", 0.2324, 0.0154, 0.9402], ["O", 0.118, 0.8474, 0.6485], ["Ta", 0.0958, 0.9674, 0.9209], ["O", 0.8544, 0.1125, 0.6276], ["O", 0.2421, 0.1716, 0.8809], ["O", 0.5292, 0.7961, 0.563], ["O", 0.9902, 0.6177, 0.521], ["O", 0.732, 0.0174, 0.5544], ["Ta", 0.2254, 0.8182, 0.6889], ["O", 0.3698, 0.8618, 0.7006], ["O", 0.5299, 0.0178, 0.7194], ["O", 0.3055, 0.154, 0.7089], ["Ta", 0.1063, 0.2486, 0.8881], ["Y", 0.1933, 0.9357, 0.5896], ["O", 0.9438, 0.2581, 0.8741], ["O", 0.2665, 0.6834, 0.6623], ["Y", 0.6534, 0.138, 0.748], ["O", 0.4825, 0.7139, 0.4949], ["O", 0.8187, 0.6762, 0.8162], ["Y", 0.5866, 0.639, 0.5371], ["Y", 0.6789, 0.8673, 0.5862], ["O", 0.4789, 0.239, 0.9417], ["O", 0.5037, 0.2175, 0.5344], ["Y", 0.3082, 0.473, 0.9139], ["Ta", 0.4517, 0.2232, 0.8042], ["O", 0.6247, 0.4349, 0.9309], ["Y", 0.3018, 0.3358, 0.6871], ["O", 0.3617, 0.3982, 0.4658]]}, "definitions": "The barrier for holes is the channel's valence edge less the insulator's, and that for electrons is the insulator's conduction edge less the channel's. By our own rule, the glass's valence edge passes over one filled level for every 20 anions, which in oxides usually puts it 0.2 to 0.7 eV under the highest, and with nitrogen can put it further. Its conduction edge passes over up to as many empty levels that are spread over fewer than ten atoms.", "run_times": ["r²SCAN and HSE06 on the channel's crystal in our DFT code (8 atoms): 64 s on 16 vCPUs (AMD EPYC).", "melt, quench and vibrations of the glass with PET-MAD, 6 runs (96 atoms): 1,339 to 1,531 s each on 4 vCPUs (AMD EPYC).", "r²SCAN relaxation of the glass in our DFT code, 6 runs (96 atoms): 94 to 526 s each on 16 vCPUs (AMD EPYC, Intel Xeon).", "levels of the glass in our DFT code, once with HSE06 and twice with dielectric-dependent PBE0, 6 runs (96 atoms): 187 to 313 s each on 16 vCPUs (AMD EPYC, Intel Xeon).", "melt and quench of the insulator on the channel with PET-MAD, 10 runs (250 atoms): 611 to 1,445 s each on 16 vCPUs (AMD EPYC, Intel Xeon).", "r²SCAN relaxation of the stack in our DFT code, 10 runs (250 atoms): 317 to 1,042 s each on 16 vCPUs (AMD EPYC, Intel Xeon)."]}